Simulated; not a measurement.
{"formula": "BaCa2Mg2", "space_group": "P4/mbm", "property": "optical response and colour of a metal", "method": {"name": "r²SCAN", "program": "dft", "known_error": "In our tests on 21 metals, its reflectance near 633 nm missed the measured one by 4 percentage points in the median, but by 19 to 28 in copper, TiN and AuAl₂, and in an earlier test by 38 in VN."}, "notes": ["The spectrum is that of independent particles, without local fields or spin–orbit coupling. The free electrons' damping isn't calculated, but taken as 0.1 eV. The transitions between bands are smeared by 0.1 eV, and their lifetimes, which would smooth peaks and dips, are left out.", "A reflectance is a flat surface's at normal incidence, and the colour is that of its mirror reflection in daylight. They and ε are means over polarisations. The film is free-standing and has that mean ε, and the sunlight is AM1.5G. The sphere is far smaller than the wavelength, and a value for a range is a mean over photon energy. The dip is the lowest clear local minimum from 390 to 750 nm, and its place is only rough.", "The lowest plasmon is taken as the first energy at which ε₁ rises through zero with an ε₂ under 2, or under 5 if that zero is sharp. The strongest peak of energy loss can lie far higher. Over 8 eV ε₁ often grazes zero, so the plasmon can be many eV wide, and another zero could have counted. Its energy hasn't been tested against measurement."], "values": {"unscreened_plasma_energy_of_free_electrons_eV": 3.07, "least_unscreened_plasma_energy_over_polarisations_eV": 2.87, "polarisation_of_plasmon_and_onset": "along c", "lowest_plasmon_eV": 8.89, "interband_onset_eV": null, "reflectance_percent": {"450 nm": 49, "550 nm": 58, "633 nm": 60, "650 nm": 61}, "permittivity_at_633_nm": {"ε1": -6.4, "ε2": 8.9}, "dip_in_reflectance": {"wavelength_nm": 420, "reflectance_percent": 46}, "interband_ε2": {"0.5 eV": 88, "0.75 eV": 44, "1 eV": 26, "1.25 eV": 19, "1.5 eV": 12, "2 eV": 8.7, "3 eV": 5.9, "5 eV": 2.1}, "plasmonic_quality_−ε1/ε2_at_633_nm": 0.71, "colour_CIELAB": {"L*": 81, "a*": -1, "b*": 8, "C*": 8}, "sunlight_absorbed_by_an_opaque_piece_percent": 35, "daylight_through_a_10_nm_film_percent": 46, "width_of_hyperbolic_range_eV": 0.0, "absorption_of_a_small_sphere_in_water_um2_per_um3": {"400 to 700 nm": 39, "700 to 1350 nm": 6.9}, "mean_interband_ε2_from_800_to_2500_nm": 33}, "structure": {"cell": {"a": 9.867, "c": 3.75}, "sites": [["Ba", "2a", 0, 0, 0], ["Ca", "4g", 0.129, 0.629, 0], ["Mg", "4h", 0.3352, 0.8352, 0.5]], "relaxed_in": "r²SCAN", "starting_structure": "a calculated one from the Alexandria database"}, "ground_state": {"method": "r²SCAN", "program": "dft", "energy_above_hull_meV_per_atom": 48, "magnetic_order": "none"}, "notes_on_the_results": {"notes": ["The free electrons' plasma energy is 3.07 eV (2.9 across c and 3.4 along c). The plasmon is given for light polarised along c, where the crystal conducts best. With the transitions between bands, the lowest plasmon lies at 8.89 eV, where that polarisation's ε₁ rises through zero and ε₂, with the free electrons' part, is 0.17.", "For light polarised along c, the ε₂ of the transitions between bands is already over 1 at 0.3 eV, the lowest energy that is looked at, so no onset is given. A clear window, in which it stays under 1 just above the plasmon, is looked for only where the plasmon lies under 5 eV.", "Between 0.5 and 5 eV, a small sphere of it in water absorbs with its most prominent peak at 4.76 eV, where its cross-section for each volume is 165 μm² per μm³ and ε is −2.1 + 2.1i for the polarisation that absorbs most. The sphere's plasmon needs ε₁ near −3.5 and a small ε₂."]}, "run_times": {"this_property": ["r²SCAN single point with independent-particle optics (10 atoms, 192 k-points, 96-point k-mesh for the optics, 179 bands, k·p interpolation between the k-points): 3.8 min on 4 vCPUs (Intel Xeon)."]}}